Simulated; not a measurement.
{"formula": "RbZn2(BO3)Cl2", "space_group": "R32", "property": "point defect", "of": {"defect": "Rb vacancy"}, "method": {"name": "HSE06 supercell at one k-point, with the atoms held where r²SCAN left them after a search in PBEsol, and corrected for its size", "program": "VASP 6.6.1, with our DFT code for the band gap and the permittivities, and pydefect 0.10.1 for the correction", "known_error": "This sort of defect wasn't checked systematically, but donors' levels deeper than 0.1 eV were 0.3 eV from measured ones on average, and anion vacancies' 0.5 eV; it binds localised holes less deeply than our study in r²SCAN, by up to 2 eV in the widest gaps."}, "notes": ["Charges from +1 to −1 were calculated, in a supercell of 54 atoms whose images lie 9.9 Å apart. There, at one mean-value k-point, away from Γ, VASP relaxed eight defect structures with PBEsol, and then, with r²SCAN, the best at each charge that the defect held. A relaxation stops, often at its first step in the second functional, once it is predicted to gain under 4 meV more in the first or 8 meV in the second, and that gain is counted. One that runs out of steps may have up to 50 meV left. The size correction (after Kumagai and Oba) uses a static permittivity of 4.5 to 5.2 by axis.", "Only the nearest neighbours are listed, so longer bonds may be left out.", "The remaining notes are on the crystal's structure and ground state.", "The gap in r²SCAN is typically 20 to 30% too narrow, by our tests."], "caution": "Some of these results are doubtful; see the notes after them.", "values": {"host_band_gap_eV": 5.61, "stable_charges": null, "transition_levels": [{"charges": "+1/-1", "above_valence_band_eV": null, "below_conduction_band_eV": null}]}, "structure": {"cell": {"a": 4.972, "c": 27.379}, "sites": [["Rb", "3a", 0, 0, 0], ["Zn", "6c", 0, 0, 0.1926], ["B", "3b", 0, 0, 0.5], ["O", "9e", 0.7236, 0, 0.5], ["Cl", "6c", 0, 0, 0.275]], "relaxed_in": "r²SCAN", "starting_structure": "a calculated one from the Open Quantum Materials Database"}, "ground_state": {"method": "r²SCAN", "program": "our DFT code", "energy_above_hull_meV_per_atom": 0, "magnetic_order": "none"}, "notes_on_the_results": {"notes": ["VASP then ran HSE06 on three of the defect's structures and on the perfect cell, with the atoms held. Those are the states that were stable in r²SCAN or might become so, and the hybrid hasn't tested any other charge. The valence-band top is the perfect cell's highest level, moved by r²SCAN's step from its k-point to the true top, and the gap of 5.6 eV is HSE06's by our DFT code.", "As the Fermi level rises through the gap, the defect's charge seems to go from +1 to −1. (+1/−1) isn't settled: at a charge of 0, the study in r²SCAN, with self-interaction taken out, traps its hole, and the hybrid binds it less than that study does, and by under 0.6 eV if at all, on a structure from that study. Whatever that state's energy, the charges +1 and −1 cross 0.89 eV above the valence-band top and 4.71 eV below the conduction-band bottom, so the acceptor level is at least that deep. The charge of +1 may not be stable at all, since the state at a charge of 0 may lie lower.", "Counting from the valence-band top, the study from r²SCAN's energies, in the same gap, has (+1/0) unsettled at 0.20 eV; (0/−1) at 1.29 eV. That study's energy at a charge of 0 isn't plain r²SCAN's, whose self-interaction tends to spread a carrier. The trapped hole's energy is taken from its orbital, as calculated in the same structure without that carrier.", "At a charge of −1, its 6 nearest Cl (at first 3.28 Å away) move about 0.15 Å outwards. At a charge of +1, one Cl atom nearby moves 1.3 Å towards the site, and then has 1 Cl at 1.98 Å, while one other Cl atom moves 1.3 Å towards the site.", "With self-interaction taken out, the study in r²SCAN traps a hole 1.29 eV from the valence-band top, at a charge of 0. Methods can differ by half an eV or more on such a carrier, even on one structure.", "These further numbers aren't settled. A state at a charge of 0 isn't counted, since a carrier is bound less than in r²SCAN with its self-interaction taken out. If it is counted, then by HSE06's own states, at +1, 0 and −1, the metastable (0/−1) lies 0.42 eV above the valence-band top.", "HSE06 often makes so wide a gap too narrow, by a few tenths of an eV or, in the widest, by over 2 eV, so levels may lie further from one edge or both than is given, and one just inside the true gap may be missed."]}, "run_times": {"this_property": ["Our DFT code, r²SCAN single point (9 atoms, 49 k-points): 8 s on 4 vCPUs (AMD EPYC).", "Our DFT code, HSE06 single point with band energies (9 atoms, 32 k-points, bands at 1 k-point): 23 s on 16 vCPUs (AMD EPYC).", "Our DFT code, r²SCAN single point with band energies (9 atoms, 108 k-points, bands at 4 k-points): 10 s on 4 vCPUs (AMD EPYC).", "Our DFT code, r²SCAN DFPT Γ-point phonons, permittivity and Born charges with their ground state (9 atoms, 49 k-points, further k-points of its own for the field's response): 23 s on 16 vCPUs (AMD EPYC).", "pydefect, finite-size charge corrections, 20 runs: 2 to 6 s each on 4 vCPUs, summing to 60 s.", "Its runs, timed or not, include those on the perfect crystal, and the semilocal search for the defect's structures."]}}